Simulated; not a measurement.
{"material": "amorphous SiO₂/largely crystalline HfO₂ with an oxide layer of 75% Nd and 25% Mo", "family": "dipole layers between amorphous silica and largely crystalline hafnia", "design": {"dopant": "Nd", "codopant": "Mo", "share": 25}, "added_cations_1e14_per_cm2": {"Mo": 1.81, "Nd": 5.44}, "method": "Learned potentials made this structure. NEP89 quenched the two films, and PET-MAD relaxed them, and then, with every mass set to 25 u, melted the middle of the stack at 5000 K, held it at 3200 K for 4.5 ps, cooled it to 1400 K in 9 ps and then to 100 K, and relaxed it. r²SCAN in our DFT code at 500 eV (PAW, Γ point, dipole correction) then relaxed it for up to 12 steps, towards 0.12 eV/Å. Atoms tagged 0 stayed where the potentials put them, and those tagged 2 moved as one body. The undoped stacks' and crystalline oxides' values were calculated beforehand in our DFT code, with the same PAW files. A threshold shift is the vacuum step of a blank, which is the same stack with a layer of HfO₂, less this stack's. The learned potential is poor for open 4f shells, so it melted La in place of Nd, and only the DFT relaxation tells the two apart. There Nd is trivalent, with its 4f electrons held in the core, so their levels are left out of the gap.", "check_against_measurements": "This method missed its check: for six elements, differences between mean shifts were 0.32 V off, where 0.25 was allowed and predicting no change gives 0.44. That supports a large change's direction, and not its size. The other quantities are unchecked. No measured shift was compared for Mo. No measured shift was compared for Nd.", "limits": "There is no silicon channel, gate metal or fixed charge, and the layer was put at the interface by hand. The potentials have no explicit long-range electrostatics. PET-MAD's energies favour large dipoles more than r²SCAN's do, so it probably exaggerates differences between layers. The slab's free faces can set its gap. The melt's height is fixed by an assumed volume for each oxide, which the added thickness mostly repeats.", "note": "This is one small glass. Its step scatters from glass to glass by 0.6 to 1.2 V, depending on the layer, so only the mean of many is a prediction. A state's shares are as our DFT code divides it among the atoms, and another division would give other shares.", "caution": "Some of these results are doubtful; see the notes after them.", "zero_of_the_shifts": "The blank only adds HfO₂ to HfO₂, which should shift nothing, yet its vacuum step lies 0.26 ± 0.05 V from that of the stack with no layer, for an unknown cause. So the zero of these shifts is unsure by about that much, and those from the blank were mostly more negative than the measured ones.", "threshold_shift_of_all_cells_V": {"mean": -0.444, "standard_error": 0.076, "cells": 126, "mean_from_the_stack_with_no_layer": -0.181}, "r2SCAN": {"vacuum_step_hafnia_less_silica_eV": 0.131, "slab_gap_eV": 2.273, "highest_filled_state_shares": {"Si": 0.01, "O": 0.96, "Hf": 0.03, "Nd": 0.01, "Mo": 0.0}, "lowest_empty_state_shares": {"Si": 0.01, "O": 0.38, "Hf": 0.02, "Nd": 0.02, "Mo": 0.57}, "threshold_shift_V": -2.273, "largest_force_left_eV_per_angstrom": 4.859, "dopants": {"Mo": {"effective_coordination_number": 4.35, "oxygen_bond_angstrom": 1.801, "share_of_its_oxygens_on_Si": 0.11, "share_of_its_oxygens_on_Hf": 0.33}, "Nd": {"effective_coordination_number": 6.24, "oxygen_bond_angstrom": 2.383, "share_of_its_oxygens_on_Si": 0.45, "share_of_its_oxygens_on_Hf": 0.52}}, "Si_O_Si_bridges": 41, "oxygens_on_one_Si": 15, "O_O_bonds": 0}, "structure_from_the_learned_potentials": {"cell_angstrom": [10.5, 10.5, 30.0], "elements": "Si Si O O O Si O Si Si O O Si O O Si O O O O O O Si O O Si Si Si Si O O O Si O O O O Si O Si O O O O O Si O O O Si O O Si O Si O O Si O O O Si O Si O O O O O Si O Si O Hf O Hf O O O O O O O O O Hf Hf Hf Hf O O O O O O O Hf Hf Hf O O O O O Hf Hf O O O O Hf O Hf O O O Hf O Hf Hf O Hf O O Hf O O O O Hf Hf Hf O Hf O O O O O Hf O Hf O O O O O O O O Nd O O O Mo O O O Nd Mo O O Nd O O Nd Nd Nd", "tags": "11010011101110000100101101000010011000100000001101111100010111110011101111111111112121212122211211222122222122221212212212121221212111212111122211111111111111111111111", "positions_angstrom": [[5.995, 4.198, 20.123], [5.762, 7.535, 9.625], [6.332, 1.3, 5.286], [4.849, 1.908, 15.026], [5.314, 8.679, 8.494], [4.929, 1.329, 6.14], [4.825, 2.263, 11.385], [8.637, 4.234, 10.606], [1.376, 10.425, 12.015], [9.841, 3.925, 7.014], [6.273, 4.023, 13.946], [10.487, 9.576, 14.627], [1.156, 3.61, 11.515], [1.359, 10.039, 5.533], [8.41, 9.022, 7.48], [3.289, 8.158, 5.713], [5.456, 6.79, 6.51], [8.85, 2.733, 11.155], [3.045, 9.826, 7.726], [9.927, 9.384, 7.052], [4.504, 6.612, 10.11], [8.284, 3.799, 7.475], [2.662, 1.957, 9.97], [0.621, 0.062, 13.431], [10.483, 0.13, 6.178], [0.178, 7.783, 12.289], [7.74, 1.018, 6.061], [6.879, 6.454, 7.204], [4.402, 2.863, 6.22], [0.426, 1.409, 7.048], [0.558, 1.032, 11.106], [3.821, 6.833, 6.492], [3.861, 0.31, 5.45], [6.787, 1.642, 13.051], [4.662, 4.682, 19.355], [8.003, 7.577, 6.876], [0.567, 2.962, 7.44], [3.082, 6.84, 7.971], [1.176, 2.391, 10.418], [7.867, 2.301, 7.047], [8.279, 9.181, 9.072], [9.19, 0.723, 5.307], [6.716, 6.516, 8.823], [3.444, 5.372, 5.866], [4.472, 10.071, 8.499], [1.948, 3.514, 6.865], [0.15, 8.061, 13.923], [4.49, 0.069, 10.038], [2.856, 9.693, 6.096], [0.842, 9.997, 15.904], [7.566, 4.884, 11.665], [3.433, 5.815, 9.162], [6.641, 8.192, 10.812], [7.478, 4.938, 13.341], [8.104, 3.951, 9.067], [0.556, 2.949, 9.058], [3.469, 4.04, 6.816], [1.19, 8.88, 11.591], [7.447, 10.14, 6.842], [7.407, 2.155, 15.523], [6.203, 2.422, 14.38], [2.913, 0.393, 12.076], [0.908, 5.158, 11.03], [9.925, 5.184, 10.381], [3.98, 4.497, 8.321], [5.157, 0.792, 7.674], [2.11, 5.489, 10.006], [8.111, 10.345, 11.388], [3.729, 1.234, 10.943], [7.414, 4.981, 6.779], [8.134, 8.897, 10.714], [9.269, 7.968, 11.467], [7.71, 6.515, 20.592], [7.738, 2.176, 18.959], [7.769, 1.059, 20.637], [5.915, 0.145, 20.809], [9.393, 7.867, 20.854], [9.418, 3.106, 17.235], [9.377, 2.609, 21.038], [4.226, 7.582, 19.084], [5.954, 7.917, 21.075], [2.438, 0.0, 20.786], [2.431, 9.592, 24.705], [4.243, 2.079, 18.722], [2.429, 2.907, 23.18], [0.39, 1.252, 17.047], [5.929, 8.156, 23.185], [9.493, 9.106, 18.989], [4.18, 6.753, 22.699], [2.358, 5.348, 20.536], [9.431, 9.588, 24.71], [7.679, 9.275, 22.892], [2.429, 1.531, 24.652], [9.401, 5.297, 20.778], [5.938, 2.771, 20.932], [4.182, 0.242, 24.277], [2.486, 8.99, 19.38], [9.319, 3.748, 19.334], [2.43, 6.782, 24.655], [0.68, 9.275, 22.889], [0.682, 6.754, 22.698], [4.177, 10.098, 19.046], [0.679, 4.025, 22.887], [5.93, 2.908, 23.18], [7.681, 0.241, 24.278], [2.427, 4.34, 24.706], [7.678, 6.755, 22.699], [5.541, 7.238, 16.57], [4.178, 1.504, 22.696], [7.68, 5.491, 24.278], [0.682, 1.503, 22.694], [9.43, 2.907, 23.179], [7.391, 4.654, 19.388], [5.931, 4.336, 24.709], [9.562, 0.049, 20.666], [4.179, 5.491, 24.28], [7.681, 1.503, 22.695], [5.928, 9.024, 19.39], [0.68, 5.491, 24.277], [9.43, 6.778, 24.652], [0.766, 1.162, 20.59], [4.18, 4.026, 22.891], [2.453, 7.829, 21.056], [9.43, 8.157, 23.184], [0.867, 10.277, 18.766], [4.183, 9.278, 22.888], [9.43, 1.527, 24.648], [9.388, 8.083, 17.187], [2.431, 8.158, 23.182], [4.153, 1.188, 20.491], [0.681, 0.242, 24.276], [2.164, 2.06, 16.909], [4.113, 6.336, 20.643], [8.895, 9.828, 14.63], [5.929, 9.585, 24.714], [7.659, 10.077, 19.191], [9.43, 4.338, 24.707], [2.459, 2.531, 20.956], [7.509, 1.083, 17.276], [0.768, 4.587, 15.54], [0.625, 6.372, 20.539], [5.931, 1.526, 24.647], [7.68, 4.026, 22.89], [5.927, 6.777, 24.654], [0.798, 7.728, 19.025], [10.244, 2.103, 15.186], [2.91, 5.796, 17.367], [0.834, 6.308, 12.162], [6.162, 10.172, 17.057], [0.562, 6.663, 16.868], [0.432, 2.334, 18.986], [5.971, 5.407, 21.238], [8.856, 4.037, 13.825], [3.774, 7.202, 16.663], [9.19, 0.178, 17.398], [0.292, 5.111, 18.715], [7.509, 6.413, 13.919], [2.555, 3.71, 18.683], [9.669, 3.939, 15.578], [3.189, 7.144, 15.059], [2.884, 8.714, 17.196], [3.938, 0.667, 16.724], [7.428, 7.592, 18.948], [8.89, 5.472, 16.136], [7.642, 7.848, 15.72], [9.058, 1.46, 13.263], [6.805, 1.608, 10.646]]}, "structure_after_r2SCAN": {"cell_angstrom": [10.5, 10.5, 30.0], "elements": "Si Si O O O Si O Si Si O O Si O O Si O O O O O O Si O O Si Si Si Si O O O Si O O O O Si O Si O O O O O Si O O O Si O O Si O Si O O Si O O O Si O Si O O O O O Si O Si O Hf O Hf O O O O O O O O O Hf Hf Hf Hf O O O O O O O Hf Hf Hf O O O O O Hf Hf O O O O Hf O Hf O O O Hf O Hf Hf O Hf O O Hf O O O O Hf Hf Hf O Hf O O O O O Hf O Hf O O O O O O O O Nd O O O Mo O O O Nd Mo O O Nd O O Nd Nd Nd", "tags": "11010011101110000100101101000010011000100000001101111100010111110011101111111111112121212122211211222122222122221212212212121221212111212111122211111111111111111111111", "positions_angstrom": [[6.755, 4.389, 19.432], [5.784, 7.55, 9.636], [6.332, 1.3, 5.286], [5.346, 2.132, 14.787], [5.314, 8.679, 8.494], [4.929, 1.329, 6.14], [4.89, 2.23, 11.343], [8.733, 4.312, 10.531], [1.378, 10.431, 12.041], [9.841, 3.925, 7.014], [6.62, 4.363, 13.896], [10.634, 9.63, 14.916], [1.17, 3.683, 11.504], [1.359, 10.039, 5.533], [8.41, 9.022, 7.48], [3.289, 8.158, 5.713], [5.456, 6.79, 6.51], [8.988, 2.816, 11.046], [3.045, 9.826, 7.726], [9.927, 9.384, 7.052], [4.533, 6.622, 10.108], [8.284, 3.799, 7.475], [2.685, 2.001, 10.001], [0.41, -0.061, 13.314], [10.483, 0.13, 6.178], [0.196, 7.891, 12.302], [7.74, 1.018, 6.061], [6.879, 6.454, 7.204], [4.402, 2.863, 6.22], [0.426, 1.409, 7.048], [0.585, 1.082, 11.13], [3.821, 6.833, 6.492], [3.861, 0.31, 5.45], [7.083, 2.03, 12.781], [5.428, 4.904, 18.67], [8.003, 7.577, 6.876], [0.567, 2.962, 7.44], [3.082, 6.84, 7.971], [1.197, 2.441, 10.432], [7.867, 2.301, 7.047], [8.279, 9.181, 9.072], [9.19, 0.723, 5.307], [6.716, 6.516, 8.823], [3.444, 5.372, 5.866], [4.472, 10.071, 8.499], [1.948, 3.514, 6.865], [0.099, 8.156, 13.94], [4.43, 0.039, 10.034], [2.856, 9.693, 6.096], [1.529, 10.493, 15.459], [7.629, 5.043, 11.471], [3.459, 5.83, 9.17], [6.662, 8.211, 10.816], [7.752, 5.236, 13.12], [8.104, 3.951, 9.067], [0.556, 2.949, 9.058], [3.469, 4.04, 6.816], [1.295, 8.884, 11.558], [7.447, 10.14, 6.842], [7.962, 2.362, 15.128], [6.642, 2.743, 14.17], [2.905, 0.457, 12.124], [0.931, 5.237, 11.028], [10.008, 5.257, 10.256], [3.98, 4.497, 8.321], [5.157, 0.792, 7.674], [2.152, 5.545, 10.031], [8.07, 10.433, 11.345], [3.75, 1.236, 10.958], [7.414, 4.981, 6.779], [8.131, 8.967, 10.716], [9.321, 8.106, 11.431], [8.458, 6.728, 19.852], [8.435, 2.232, 18.227], [8.611, 1.199, 19.931], [6.772, 0.339, 20.107], [10.146, 8.061, 20.066], [10.201, 3.488, 16.605], [10.136, 2.794, 20.348], [4.991, 7.786, 18.38], [6.807, 8.099, 20.356], [3.289, 0.218, 20.266], [3.232, 9.8, 24.013], [4.939, 2.29, 18.118], [3.23, 3.116, 22.488], [1.146, 1.779, 16.321], [6.729, 8.365, 22.493], [10.558, 9.518, 18.356], [4.98, 6.962, 22.007], [3.112, 5.572, 19.875], [10.231, 9.796, 24.018], [8.48, 9.484, 22.2], [3.229, 1.74, 23.96], [10.145, 5.499, 20.128], [6.679, 2.979, 20.254], [4.982, 0.451, 23.585], [3.317, 9.231, 18.81], [10.078, 3.959, 18.687], [3.23, 6.99, 23.963], [1.48, 9.483, 22.197], [1.483, 6.962, 22.006], [4.98, 10.316, 18.495], [1.48, 4.233, 22.195], [6.73, 3.117, 22.488], [8.481, 0.449, 23.586], [3.228, 4.548, 24.014], [8.478, 6.964, 22.007], [5.95, 7.295, 15.6], [4.979, 1.712, 22.004], [8.481, 5.7, 23.586], [1.483, 1.712, 22.002], [10.23, 3.116, 22.487], [8.154, 4.804, 18.693], [6.732, 4.545, 24.017], [10.457, 0.256, 20.012], [4.98, 5.7, 23.588], [8.482, 1.712, 22.003], [6.707, 9.221, 18.668], [1.481, 5.699, 23.585], [10.231, 6.987, 23.96], [1.654, 1.435, 19.927], [4.981, 4.234, 22.2], [3.25, 8.009, 20.395], [10.23, 8.366, 22.492], [1.857, 10.594, 18.24], [4.983, 9.486, 22.196], [10.23, 1.736, 23.956], [10.418, 8.75, 16.206], [3.231, 8.366, 22.49], [4.992, 1.399, 19.883], [1.481, 0.451, 23.584], [2.928, 2.49, 16.271], [4.885, 6.53, 19.958], [9.08, 10.318, 14.933], [6.73, 9.794, 24.022], [8.556, 10.08, 18.542], [10.231, 4.546, 24.015], [3.27, 2.783, 20.297], [8.308, 0.948, 16.6], [1.366, 4.972, 14.715], [1.365, 6.59, 19.833], [6.731, 1.734, 23.955], [8.481, 4.234, 22.198], [6.728, 6.985, 23.963], [1.584, 8.0, 18.318], [10.85, 2.512, 14.508], [3.49, 6.061, 16.902], [0.781, 6.375, 12.162], [6.835, 10.087, 16.601], [1.256, 6.827, 16.21], [1.26, 2.666, 18.353], [6.761, 5.598, 20.548], [9.186, 4.362, 13.407], [4.286, 7.436, 16.07], [10.17, 0.664, 17.148], [1.015, 5.393, 18.074], [7.899, 6.721, 13.61], [3.332, 3.963, 18.098], [10.286, 4.315, 14.946], [3.253, 7.376, 14.666], [3.667, 9.054, 16.622], [4.507, 0.864, 16.345], [7.996, 7.584, 18.037], [9.587, 5.836, 15.706], [8.171, 7.861, 15.596], [9.303, 1.579, 13.063], [6.9, 1.748, 10.587]]}, "notes_on_the_results": {"known_limit": "Where our DFT code holds a lanthanide's 4f shell in the core, it uses pslibrary's PAW files with an added f projector. That projector was set by agreement with VASP, so a repeat in VASP isn't wholly independent. "}, "run_times": ["melt and quench of 2 cells with the learned potential PET-MAD, 64 runs (167 atoms): 3,159 to 6,174 s each on 4 vCPUs (AMD EPYC).", "r²SCAN relaxation in our DFT code, 128 runs (167 atoms): 173 to 892 s each on 16 vCPUs (AMD EPYC, Intel Xeon).", "HSE06 single point in our DFT code, 4 runs (167 atoms): 528 to 905 s each on 16 vCPUs (AMD EPYC)."]}